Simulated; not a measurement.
{"formula": "Mg5(BO3)3F", "space_group": "Pnma", "property": "refractive index and optical absorption", "method": {"name": "r²SCAN by independent particles, moved to HSE06's gap, without excitons, local fields, phonons or spin–orbit coupling", "program": "dft", "known_error": "In our tests on 54 crystals with direct gaps over 1.2 eV, it missed the refractive index measured below the gap by 3% on average, while Abbe numbers were about a quarter too high, and absorption near the edge was often only half the measured."}, "notes": ["The onsets share the error of HSE06's gap. In our tests on 19 crystals other than halides to which it gave over 6 eV, HSE06 missed the measured gap, mostly an edge of absorption, by 0.65 eV on average, and was usually too narrow.", "The remaining notes are on the crystal's structure and ground state.", "The gap in r²SCAN is typically 20 to 30% too narrow, by our tests."], "structure": {"cell": {"a": 10.046, "b": 14.822, "c": 4.528}, "sites": [["Mg", "4c", 0.0808, 0.25, 0.0027], ["Mg", "8d", 0.1312, 0.0571, 0.4996], ["Mg", "8d", 0.1515, 0.6487, 0.4891], ["B", "4c", 0.2223, 0.25, 0.4538], ["B", "8d", 0.0743, 0.576, 0.0354], ["O", "4c", 0.2537, 0.25, 0.7486], ["O", "8d", 0.0079, 0.1352, 0.8112], ["O", "8d", 0.0542, 0.5546, 0.7431], ["O", "8d", 0.1845, 0.5455, 0.194], ["O", "8d", 0.2007, 0.171, 0.2975], ["F", "4c", 0.4427, 0.25, 0.1849]], "relaxed_in": "r²SCAN", "starting_structure": "a calculated one from the Materials Project"}, "values": {"refractive_index_at_long_wavelengths": 1.61, "electronic_permittivity": 2.59, "refractive_index_at_589_nm": 1.62, "refractive_index_at_589_nm_by_polarisation": {"along a": 1.61, "along b": 1.62, "along c": 1.63}, "birefringence_at_long_wavelengths": 0.025, "birefringence_at_589_nm": 0.025, "abbe_number": 83, "onset_of_direct_absorption_at_1_per_μm_eV": 7.88, "onset_above_band_gap_eV": 0.61, "onset_of_direct_absorption_at_10_per_μm_eV": 8.92, "direct_absorption_at_589_nm_per_μm": 0, "efficiency_of_an_ideal_solar_cell_0.5_μm_thick_by_direct_absorption_percent": 0.0}, "ground_state": {"method": "r²SCAN", "program": "dft", "energy_above_hull_meV_per_atom": 0, "magnetic_order": "none"}, "notes_on_the_results": {"notes": ["Every transition is moved up by 1.08 eV, which makes the least direct gap 7.56 eV, as in HSE06. The band gap in HSE06 is 7.27 eV, and without phonons nothing is absorbed between the two.", "The transition across r²SCAN's least direct gap, at Γ, is forbidden or nearly so: its Kane energy 2|p|²/m is under 0.01 eV. The first transition at that point whose mean Kane energy is 1 eV or more lies 0.30 eV higher.", "Direct absorption that is under 1 per μm, but can still matter in a thick piece, begins at the least direct gap of 7.56 eV.", "Some polarisation reaches 1 per μm at 7.84 eV, and at 7.97 eV all of them do, a spread of 0.13 eV. By axis, it is first reached at 7.84 eV along a, 7.91 eV along b and 7.97 eV along c.", "Up to 15 eV, the mean ε₂, smoothed, has a peak of 3.7 at 10.5 eV."]}, "run_times": {"this_property": ["HSE06 single point with band energies (72 atoms, 8 k-points, bands at 5 k-points): 61 s on 32 vCPUs (AMD EPYC).", "r²SCAN single point with independent-particle optics, 2 runs (72 atoms, 30 k-points): 36 s (1 k-point for the optics, 122 empty bands) and 18 min (178 empty bands) on 16 vCPUs (AMD EPYC).", "Together these used 5.5 vCPU-hours."]}}